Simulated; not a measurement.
{"formula": "Ag6Sn5", "space_group": "C2/c", "property": "Bader charges", "method": {"name": "r²SCAN, with Bader's analysis of the density", "program": "our DFT code", "known_error": "In our tests on over 100 crystals, our DFT code's and VASP's mean charges of an element differed by 0.01 e in the median, and by about 0.3 e at most, in perchlorates, where our DFT code's match a calculation with all the electrons."}, "notes": ["Sites are numbered by element in the order of the structure's list, and are given only where an element's atoms differ by 0.05 e or more.", "A Bader charge is not an oxidation state: in a salt it's usually smaller, and in an alloy it also counts how the atoms share the space.", "Our own script averages the atoms' charges, and gives any maximum of the density on a bond between two like atoms of a non-metal or metalloid to those atoms.", "Electrons between the atoms, as in an electride, count as an atom's unless the density has a maximum there.", "The values leave out spin–orbit coupling.", "The remaining notes are on the crystal's structure and ground state.", "r²SCAN puts grey tin, the reference for Sn, about 0.1 eV per atom too far below white tin, the metal (against the real difference in Mehl et al., arXiv:2010.07168). So a metal's formation energy can be about 0.1 eV too high for each Sn atom, as our fit to measured intermetallics also finds, with a wide scatter. That changes its energy above the hull only where elemental Sn is a competing phase."], "values": {"mean_charges_e": {"Ag": -0.23, "Sn": 0.28}, "charges_of_unlike_sites_e": {"Ag1": -0.18, "Ag2": -0.18, "Ag3": -0.23, "Ag4": -0.28, "Sn1": 0.27, "Sn2": 0.25, "Sn3": 0.3}, "mean_basin_volumes_Å3": {"Ag": 19.7, "Sn": 25.6}}, "structure": {"cell": {"a": 12.071, "b": 7.886, "c": 10.517, "beta": 100.14}, "sites": [["Ag", "4a", 0, 0, 0], ["Ag", "4e", 0, 0.1582, 0.25], ["Ag", "8f", 0.1008, 0.4748, 0.2016], ["Ag", "8f", 0.1949, 0.0122, 0.8906], ["Sn", "4e", 0, 0.7952, 0.25], ["Sn", "8f", 0.1159, 0.33, 0.4733], ["Sn", "8f", 0.2163, 0.157, 0.1434]], "relaxed_in": "r²SCAN", "starting_structure": "a guess, made by putting other elements into another crystal's structure, and relaxing or resizing it with learned potentials"}, "ground_state": {"method": "r²SCAN", "program": "our DFT code", "energy_above_hull_meV_per_atom": 94, "magnetic_order": "none"}, "run_times": {"this_property": ["Our DFT code, r²SCAN single point with Bader charges (22 atoms, 192 k-points): 52 s on 16 vCPUs (Intel Xeon)."]}}